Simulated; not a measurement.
{"series": "The resistance of grain boundaries in Ti (hcp): twins by 180° about the boundary's normal", "what_changes": "the plane. A member keeps its usual name, which may be another description of the same boundary.", "about": "These values are gathered from the members' own records, and the series may have further members that aren't given here. A pair of members is compared in the methods that have both. The methods disagree on it if two put it in opposite orders, each by more than any stated margin, and it's otherwise too close to tell if one is within that margin. Signs are counted likewise. A percentage is null where the mean size is within the margin. Agreement between methods doesn't show that they're right.", "quantities": [{"quantity": "the specific resistance at 300 K, in fΩ m²", "methods_and_checks": [{"for": ["(10-11)[1-210] symmetric tilt boundary", "(10-12)[1-210] symmetric tilt boundary", "(11-21)[1-100] symmetric tilt boundary", "(11-24)[1-100] symmetric tilt boundary", "(30-32)[1-210] symmetric tilt boundary"], "about": "Landauer transmission from plane-wave DFT, in r²SCAN, PBEsol and LAK (the meta-GGA of Lebeda, Aschebrock and Kümmel), across one flat, ordered boundary that r²SCAN relaxed from potentials' proposals. The resistance leaves out the perfect crystals' ballistic one. This method missed its lab check. As a share of what measured polycrystals show for each boundary crossed, which is itself uncertain by up to twofold, the median resistance of clean coincidence boundaries was about 90% in Al, 20% in Cu and 20% in Ni. Against less certain measurements it was about 50% in Au and 80% in Mo. Aluminium's coherent twin resisted 9 times as much as in its one measurement, in each of two programs. Earlier studies by this method missed too, as real boundaries in bulk metals resisted more than the calculated ones."}, {"for": ["(10-14)[1-210] symmetric tilt boundary", "(11-23)[1-100] symmetric tilt boundary", "(20-21)[1-210] symmetric tilt boundary", "(20-23)[1-210] symmetric tilt boundary", "(21-31) twin boundary", "(21-32) twin boundary", "(21-33) twin boundary", "(21-34) twin boundary", "(22-41)[1-100] symmetric tilt boundary", "(22-43)[1-100] symmetric tilt boundary", "(30-31)[1-210] symmetric tilt boundary", "(30-34)[1-210] symmetric tilt boundary", "(31-41) twin boundary", "(31-42) twin boundary", "(31-43) twin boundary", "(31-44) twin boundary", "Σ13 (31-40)[0001] symmetric tilt boundary", "Σ7 (21-30)[0001] symmetric tilt boundary"], "about": "Landauer transmission from plane-wave DFT, in r²SCAN, PBEsol and LDA, across one flat, ordered boundary that r²SCAN relaxed from potentials' proposals. The resistance leaves out the perfect crystals' ballistic one. This method missed its lab check. As a share of what measured polycrystals show for each boundary crossed, which is itself uncertain by up to twofold, the median resistance of clean coincidence boundaries was about 90% in Al, 20% in Cu and 20% in Ni. Against less certain measurements it was about 50% in Au and 80% in Mo. Aluminium's coherent twin resisted 9 times as much as in its one measurement, in each of two programs. Earlier studies by this method missed too, as real boundaries in bulk metals resisted more than the calculated ones."}], "members": [{"member": "(10-11)[1-210] symmetric tilt boundary", "r²SCAN": 1.92, "PBEsol": 1.83, "LAK": 1.92}, {"member": "(10-12)[1-210] symmetric tilt boundary", "r²SCAN": 0.898, "PBEsol": 0.891, "LAK": 0.952}, {"member": "(10-14)[1-210] symmetric tilt boundary", "note": "In PBEsol and LDA: the program warned of lost moment.", "r²SCAN": 2.33, "PBEsol": 2.24, "LDA": 2.25}, {"member": "(11-21)[1-100] symmetric tilt boundary", "note": "Few or none of the search's random starts led straight to this form, so a lower one may well exist.", "r²SCAN": 2.25, "PBEsol": 1.94, "LAK": 2.55}, {"member": "(11-23)[1-100] symmetric tilt boundary", "note": "The bicrystal in which it was searched was distorted even in its grains' middles, so thicker grains may have another form. In PBEsol and LDA: the program warned of lost moment.", "r²SCAN": 4.8, "PBEsol": 4.47, "LDA": 4.15}, {"member": "(11-24)[1-100] symmetric tilt boundary", "note": "An atom moved by 0.5 Å in the last relaxation, so this form differs from the bicrystal's.", "r²SCAN": 7.55, "PBEsol": 6.88, "LAK": 7.79}, {"member": "(20-21)[1-210] symmetric tilt boundary", "note": "An atom moved by 0.2 Å in the last relaxation, so this form differs from the bicrystal's. In PBEsol and LDA: the program warned of lost moment.", "r²SCAN": 1.65, "PBEsol": 1.82, "LDA": 1.82}, {"member": "(20-23)[1-210] symmetric tilt boundary", "note": "In PBEsol and LDA: the program warned of lost moment.", "r²SCAN": 1.84, "PBEsol": 1.69, "LDA": 1.72}, {"member": "(21-31) twin boundary", "note": "The bicrystal in which it was searched was distorted even in its grains' middles, so thicker grains may have another form. In PBEsol and LDA: the program warned of lost moment.", "r²SCAN": 3.4, "PBEsol": 2.77, "LDA": 2.68}, {"member": "(21-32) twin boundary", "note": "In PBEsol and LDA: the program warned of lost moment.", "r²SCAN": 2.71, "PBEsol": 2.41, "LDA": 2.4}, {"member": "(21-33) twin boundary", "note": "Few or none of the search's random starts led straight to this form, so a lower one may well exist. The bicrystal in which it was searched was distorted even in its grains' middles, so thicker grains may have another form. In PBEsol and LDA: the program warned of lost moment.", "r²SCAN": 2.59, "PBEsol": 2.24, "LDA": 2.21}, {"member": "(21-34) twin boundary", "note": "In PBEsol and LDA: the program warned of lost moment.", "r²SCAN": 2.22, "PBEsol": 1.97, "LDA": 1.97}, {"member": "(22-41)[1-100] symmetric tilt boundary", "note": "In PBEsol and LDA: the program warned of lost moment.", "r²SCAN": 1.29, "PBEsol": 0.912, "LDA": 0.939}, {"member": "(22-43)[1-100] symmetric tilt boundary", "note": "In r²SCAN, PBEsol and LDA: the program warned of uncompensated moments. In PBEsol and LDA: the program warned of lost moment.", "r²SCAN": 3.27, "PBEsol": 2.6, "LDA": 2.49}, {"member": "(30-31)[1-210] symmetric tilt boundary", "note": "In PBEsol and LDA: the program warned of lost moment.", "r²SCAN": 3.18, "PBEsol": 2.44, "LDA": 2.4}, {"member": "(30-32)[1-210] symmetric tilt boundary", "note": "The bicrystal in which it was searched was distorted even in its grains' middles, so thicker grains may have another form.", "r²SCAN": 1.99, "PBEsol": 1.78, "LAK": 2.33}, {"member": "(30-34)[1-210] symmetric tilt boundary", "note": "In PBEsol and LDA: the program warned of lost moment.", "r²SCAN": 2.61, "PBEsol": 2.47, "LDA": 2.45}, {"member": "(31-41) twin boundary", "note": "The bicrystal in which it was searched was distorted even in its grains' middles, so thicker grains may have another form. In PBEsol and LDA: the program warned of lost moment.", "r²SCAN": 3.37, "PBEsol": 2.71, "LDA": 2.62}, {"member": "(31-42) twin boundary", "note": "The bicrystal in which it was searched was distorted even in its grains' middles, so thicker grains may have another form. In PBEsol and LDA: the program warned of lost moment.", "r²SCAN": 3.09, "PBEsol": 2.59, "LDA": 2.52}, {"member": "(31-43) twin boundary", "note": "The bicrystal in which it was searched was distorted even in its grains' middles, so thicker grains may have another form. In r²SCAN, PBEsol and LDA: the program warned of uncompensated moments. In PBEsol and LDA: the program warned of lost moment.", "r²SCAN": 3.22, "PBEsol": 2.75, "LDA": 2.72}, {"member": "(31-44) twin boundary", "note": "In r²SCAN, PBEsol and LDA: the program warned of uncompensated moments. In PBEsol and LDA: the program warned of lost moment.", "r²SCAN": 2.51, "PBEsol": 2.28, "LDA": 2.25}, {"member": "Σ13 (31-40)[0001] symmetric tilt boundary", "note": "Few or none of the search's random starts led straight to this form, so a lower one may well exist. In PBEsol and LDA: the program warned of lost moment. In PBEsol: the program warned of uncompensated moments.", "r²SCAN": 3.08, "PBEsol": 2.28, "LDA": 2.13}, {"member": "Σ7 (21-30)[0001] symmetric tilt boundary", "note": "Few or none of the search's random starts led straight to this form, so a lower one may well exist. The bicrystal in which it was searched was distorted even in its grains' middles, so thicker grains may have another form. In PBEsol and LDA: the program warned of lost moment.", "r²SCAN": 3.39, "PBEsol": 2.39, "LDA": 2.23}], "agreement": {"margin": 0.02, "all methods": {"on_each_member's_sign": {"agree": 23, "disagree": 0}, "on_each_pair's_order": {"agree": 219, "disagree": 24, "too_close_to_tell": 10}}, "PBEsol against r²SCAN": {"on_each_member's_sign": {"agree": 23, "disagree": 0}, "on_each_pair's_order": {"agree": 226, "disagree": 17, "too_close_to_tell": 10}, "mean_difference": -0.383, "mean_absolute_difference_as_percent_of_the_mean_size": 14.0, "mean_absolute_difference_in_changes_between_members_as_percent_of_their_mean_size": 25.3}, "LDA against r²SCAN": {"on_each_member's_sign": {"agree": 18, "disagree": 0}, "on_each_pair's_order": {"agree": 123, "disagree": 21, "too_close_to_tell": 9}, "mean_difference": -0.478, "mean_absolute_difference_as_percent_of_the_mean_size": 17.7, "mean_absolute_difference_in_changes_between_members_as_percent_of_their_mean_size": 44.7}, "LAK against r²SCAN": {"on_each_member's_sign": {"agree": 5, "disagree": 0}, "on_each_pair's_order": {"agree": 10, "disagree": 0}, "mean_difference": 0.187, "mean_absolute_difference_as_percent_of_the_mean_size": 6.4, "mean_absolute_difference_in_changes_between_members_as_percent_of_their_mean_size": 6.8}}}]}